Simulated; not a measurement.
{"formula": "C10H8N4O14SYb2", "space_group": "C2/c", "property": "one free layer's structure and bands, and the energy to peel it off the crystal", "method": {"name": "r²SCAN+rVV10, with HSE06 for the gap that is marked so", "program": "dft", "known_error": "Layers with moments or a Hubbard U are all but untested against measurement, and in our tests of r²SCAN+rVV10 on others its exfoliation energies lay within the wide scatter of measurements for three crystals and 35% under the one measurement for a fourth, the gaps of 11 monolayers were on average a fifth narrower than tunnelling spectra give on a substrate (which itself narrows them), and the ionisation energies of three dichalcogenides were within 0.15 eV of the usual values on a substrate, so that with the narrow gaps their affinities came out 0.4 to 0.6 eV too large, while wide-gap BN's ionisation energy was 1.5 eV too small. Those tests were all without HSE06."}, "notes": ["The layers touch through hydrogen atoms and may be held by hydrogen bonds, which hold none of the crystals in our tests.", "X lies along the layer's a, and Y along its b.", "The f electrons may fill other orbitals in each run in HSE06 or with spin–orbit coupling, which isn't checked, so those gaps are less sure.", "The layer's other figures leave out spin–orbit coupling.", "The free layer keeps the order of spins that it has within the crystal, and no other was tried.", "The shortest contact between the crystal's layers is O–H.", "The layer was relaxed with about 14 Å of vacuum between its images, keeping its symmetry, and wasn't tested for distortions or unstable vibrations. Its cell is converged to about 0.3% by its stress, with any steps made between relaxations in fixed cells.", "The space group and the ground state are the bulk crystal's, as are the sizes of the errors in the later notes, though their warnings about the method hold for the layer too.", "The remaining notes are on the crystal's structure and ground state.", "r²SCAN binds trivalent Yb too weakly, by about 0.6 eV for each Yb atom beyond its usual error, and divalent YbCl₂ by 0.4, in our tests against measurement. It also puts Yb's filled 4f levels too high, which narrows the gap of a compound of divalent Yb or closes it.", "Beside the open 4f shell of trivalent Ce, Eu or Yb, the gap in r²SCAN+rVV10 usually opens at the 4f levels, and was 4 to 8 times too narrow in our tests on five oxides.", "r²SCAN+rVV10 can choose the wrong magnetic order, or give one to a crystal that really has none."], "caution": "Some of these results are doubtful; see the notes after them.", "values": {"exfoliation_energy_meV_per_Å2": 45.6, "exfoliation_energy_meV_per_atom": 49, "layer_band_gap_eV": 0.77, "layer_gap_is_direct": null, "layer_least_direct_gap_within_one_spin_eV": 0.81, "layer_least_direct_gap_at": "Γ", "layer_band_gap_hse06_eV": 3.88, "layer_band_gap_with_spin_orbit_eV": 0.75, "layer_ionisation_energy_eV": 6.18, "layer_electron_affinity_eV": 5.41, "layer_magnetic_order": "ferromagnetic", "layer_net_moment_μB_per_formula_unit": 2.0, "layer_thickness_between_outermost_nuclei_Å": 10.91, "layer_strain_when_freed_percent": {"least": -0.9, "greatest": -0.8}, "layer_spacing_in_the_crystal_Å": 9.88, "shortest_contact_between_layers_Å": 1.65}, "structure": {"free_layer": {"layer_group_in_its_standard_setting": "p2/b11", "cell": {"a": 6.491, "b": 12.735, "gamma": 90.0}, "columns": ["element", "x", "y", "height_Å", "moment_within_its_sphere_μB"], "atoms": [["Yb", 0.0747, 0.2194, -2.91, 0.93], ["Yb", 0.9253, 0.7194, -2.91, 0.93], ["Yb", 0.0747, 0.2806, 2.91, 0.93], ["Yb", 0.9253, 0.7806, 2.91, 0.93], ["C", 0.0228, 0.9713, -3.334, 0.0], ["C", 0.9772, 0.4713, -3.334, 0.0], ["C", 0.4089, 0.7954, -3.042, 0.0], ["C", 0.5911, 0.2954, -3.042, 0.0], ["C", 0.2218, 0.974, -2.615, 0.0], ["C", 0.7782, 0.474, -2.615, 0.0], ["C", 0.378, 0.9009, -2.463, 0.0], ["C", 0.622, 0.4009, -2.463, 0.0], ["C", 0.472, 0.0538, -1.628, 0.0], ["C", 0.528, 0.5538, -1.628, 0.0], ["C", 0.472, 0.4462, 1.628, 0.0], ["C", 0.528, 0.9462, 1.628, 0.0], ["C", 0.378, 0.5991, 2.463, 0.0], ["C", 0.622, 0.0991, 2.463, 0.0], ["C", 0.2218, 0.526, 2.615, 0.0], ["C", 0.7782, 0.026, 2.615, 0.0], ["C", 0.4089, 0.7046, 3.042, 0.0], ["C", 0.5911, 0.2046, 3.042, 0.0], ["C", 0.0228, 0.5287, 3.334, 0.0], ["C", 0.9772, 0.0287, 3.334, 0.0], ["O", 0.1705, 0.1944, -5.195, 0.0], ["O", 0.8295, 0.6944, -5.195, 0.0], ["O", 0.0626, 0.3863, -3.63, 0.01], ["O", 0.9374, 0.8863, -3.63, 0.01], ["O", 0.0511, 0.5602, -3.627, 0.0], ["O", 0.9489, 0.0602, -3.627, 0.0], ["O", 0.2556, 0.7443, -3.44, 0.01], ["O", 0.7444, 0.2443, -3.44, 0.01], ["O", 0.4089, 0.2636, -3.162, 0.0], ["O", 0.5911, 0.7636, -3.162, 0.0], ["O", 0.1532, 0.311, -0.943, 0.01], ["O", 0.8468, 0.811, -0.943, 0.01], ["O", 0.1029, 0.6809, -0.865, 0.01], ["O", 0.8971, 0.1809, -0.865, 0.01], ["O", 0.1029, 0.8191, 0.865, 0.01], ["O", 0.8971, 0.3191, 0.865, 0.01], ["O", 0.1532, 0.189, 0.943, 0.01], ["O", 0.8468, 0.689, 0.943, 0.01], ["O", 0.4089, 0.2364, 3.162, 0.0], ["O", 0.5911, 0.7364, 3.162, 0.0], ["O", 0.2556, 0.7557, 3.44, 0.01], ["O", 0.7444, 0.2557, 3.44, 0.01], ["O", 0.0511, 0.9398, 3.627, 0.0], ["O", 0.9489, 0.4398, 3.627, 0.0], ["O", 0.0626, 0.1137, 3.63, 0.01], ["O", 0.9374, 0.6137, 3.63, 0.01], ["O", 0.1705, 0.3056, 5.195, 0.0], ["O", 0.8295, 0.8056, 5.195, 0.0], ["N", 0.284, 0.0688, -2.106, 0.0], ["N", 0.716, 0.5688, -2.106, 0.0], ["N", 0.4665, 0.4544, -1.832, 0.0], ["N", 0.5335, 0.9544, -1.832, 0.0], ["N", 0.4665, 0.0456, 1.832, 0.0], ["N", 0.5335, 0.5456, 1.832, 0.0], ["N", 0.284, 0.4312, 2.106, 0.0], ["N", 0.716, 0.9312, 2.106, 0.0], ["H", 0.1317, 0.1243, -5.457, 0.0], ["H", 0.8683, 0.6243, -5.457, 0.0], ["H", 0.3192, 0.1977, -5.188, 0.0], ["H", 0.6808, 0.6977, -5.188, 0.0], ["H", 0.3305, 0.4211, -1.55, 0.0], ["H", 0.6695, 0.9211, -1.55, 0.0], ["H", 0.4316, 0.6121, -1.155, 0.0], ["H", 0.5684, 0.1121, -1.155, 0.0], ["H", 0.4316, 0.8879, 1.155, 0.0], ["H", 0.5684, 0.3879, 1.155, 0.0], ["H", 0.3305, 0.0789, 1.55, 0.0], ["H", 0.6695, 0.5789, 1.55, 0.0], ["H", 0.3192, 0.3023, 5.188, 0.0], ["H", 0.6808, 0.8023, 5.188, 0.0], ["H", 0.1317, 0.3757, 5.457, 0.0], ["H", 0.8683, 0.8757, 5.457, 0.0], ["S", 0.0221, 0.25, 0.0, 0.0], ["S", 0.9779, 0.75, 0.0, 0.0]], "relaxed_in": "r²SCAN+rVV10"}, "bulk_crystal": {"cell": {"a": 20.69, "b": 6.544, "c": 12.846, "beta": 107.26}, "sites": [["Yb", "8f", 0.1475, 0.0786, 0.2892], ["C", "8f", 0.0834, 0.4811, 0.0926], ["C", "8f", 0.1254, 0.3865, 0.9611], ["C", "8f", 0.1316, 0.2306, 0.0364], ["C", "8f", 0.1541, 0.4118, 0.8694], ["C", "8f", 0.1629, 0.027, 0.0469], ["O", "8f", 0.0428, 0.0923, 0.7006], ["O", "8f", 0.0484, 0.162, 0.3322], ["O", "8f", 0.1637, 0.4104, 0.3398], ["O", "8f", 0.17, 0.2552, 0.8262], ["O", "8f", 0.1711, 0.0587, 0.6389], ["O", "8f", 0.1795, 0.0574, 0.4717], ["O", "8f", 0.2383, 0.404, 0.6776], ["N", "8f", 0.0944, 0.458, 0.4992], ["N", "8f", 0.1062, 0.2932, 0.1184], ["H", "8f", 0.0598, 0.4218, 0.6388], ["H", "8f", 0.08, 0.3236, 0.459], ["H", "8f", 0.2204, 0.4492, 0.7355], ["H", "8f", 0.2134, 0.275, 0.6522], ["S", "4e", 0, 0.0315, 0.25]], "relaxed_in": "r²SCAN+rVV10", "starting_structure": "a measured one from the Crystallography Open Database"}}, "ground_state": {"method": "r²SCAN+rVV10", "program": "dft", "energy_above_hull_meV_per_atom": 93, "magnetic_order": "ferromagnetic", "kind_of_order_is_decided_in_this_method": false}, "notes_on_the_results": {"notes": ["The layer changes its shape when it's freed, with atoms moving by up to 0.8 Å.", "The layer's gap comes out indirect, with its valence top at Γ and its conduction bottom at X, but by under 0.1 eV, too little for the method to settle.", "In HSE06, by the DFT code, at the same positions and without spin–orbit coupling, the layer's gap is 3.88 eV. The crystal's gap in HSE06 is 3.91 eV.", "In the DFT code's r²SCAN+rVV10, the layer's gap is 0.75 eV with spin–orbit coupling and 0.77 eV without. The run with the coupling was started with the spins along the layer's normal.", "The remaining notes are on the crystal's structure and ground state.", "The magnetic order is undecided, since the lowest states are too close to rank with confidence."]}, "run_times": {"this_property": ["r²SCAN+rVV10 single point, 19 runs (78 atoms, spin-polarised): from 63 s (15 k-points, cell with vacuum) to 2.6 min (60 k-points) on 16 vCPUs, summing to 34 min.", "r²SCAN+rVV10 relaxation in a fixed cell, 8 runs (78 atoms, spin-polarised): from 2.4 min (15 k-points, cell with vacuum, 10 steps) to 13 min (60 k-points, 18 steps) on 16 vCPUs, summing to 41 min.", "r²SCAN+rVV10 single point with band energies, 5 runs (78 atoms, spin-polarised, cell with vacuum): from 97 s (8 k-points, bands at 18 k-points) to 3.7 min (15 k-points, bands at 62 k-points) on 16 vCPUs, summing to 14 min.", "HSE06 single point with band energies, 2 runs (78 atoms, spin-polarised): 67 min (12 k-points, bands at 1 k-point) and 2.7 h (4 k-points, bands at 2 k-points, cell with vacuum) on 32 vCPUs.", "r²SCAN+rVV10+SOC single point with band energies (78 atoms, 8 k-points, bands at 18 k-points, cell with vacuum): 5.0 min on 16 vCPUs (AMD EPYC).", "Together these used 147 vCPU-hours."]}}